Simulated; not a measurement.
{"property": "hyperfine couplings of a paramagnetic defect, as ESR and ENDOR would see them", "host": "wurtzite AlN", "formula": "AlN", "defect": "Mn on a site of Al", "symbol": "Mn_Al", "charge": 2, "spin_S": "1", "method": "Every coupling is calculated by DFT, and not measured, in the plane-wave PAW program VASP 6.6.1 (a patched build), with the tensors as in Szász, Hornos, Marsman and Gali (Phys. Rev. B 88, 075202). Each is under its method's name: the screened hybrid HSE06; DD-PBE0, an unscreened hybrid with a share of 1/ε∞ = 0.236 of exact exchange (with ε∞ from r²SCAN in our DFT code); the meta-GGA r²SCAN; or the GGA PBEsol. With less exact exchange a trapped carrier tends to spread further. The cell has 160 sites, on r²SCAN's lattice from our DFT code, with the Γ point alone, a cutoff of 400 eV and the PAW files Al_GW, Mn_pv and N. The starting structure and the spin came from an earlier search over sites, shapes and spins, in r²SCAN and HSE06 in our DFT code. HSE06 relaxed it at that spin, aiming at forces under 0.05 eV/Å. Each method was then made self-consistent at that one structure and spin, from HSE06's orbitals. To show the one k-point's error, which is probably smaller in the hybrids, PBEsol was also run on a 2×2×2 Monkhorst–Pack mesh. The contact term includes VASP's perturbative term for the core's polarisation at Mn and N, which VASP finds with a GGA's potential in every method. It leaves out the frozen core's polarisation at Al. No zero-field splitting is given, since this method can't give one for spins on heavier atoms or on separate anions. The calculation is scalar-relativistic, with no spin–orbit coupling, and so has no g shift and no orbital term. It has no vibrations either. Nuclear spins, moments and abundances are from EasySpin's table, after Stone (IAEA INDC(NDS)-0658 and 0650).", "lab_check": "For transition-metal guests' own nuclei, the method missed its check against 28 measured couplings: HSE06's median error in a coupling's size was 39%, with 8 within 30%. DD-PBE0's was 39%, r²SCAN's 51% and PBEsol's 48%. Even the 16 d³ and d⁵ ions of V to Fe, which have little orbital moment, were all too small in size in HSE06, by 30 to 57%. The 5 d⁷ and d⁸ ions of Co, Ni and Cu, whose orbital term is left out, were all too large, by 15 to 216%. For nuclei other than transition-metal guests' own, the method passed its check against 73 measured couplings of 45 centres: HSE06's median error in a coupling's size was 7%, with 65 within 30%. DD-PBE0's was 7%, r²SCAN's 10% and PBEsol's 19%. HSE06's median error in 16 measured quadrupole couplings' sizes was 8%, and 58 of 71 centres had the point group of their source's model. Signs weren't checked, and many of the measured values were read from abstracts or from others' tables. Another 8 measured centres have no finished calculation.", "known_error": "In tests in HSE06 on a few centres, the largest coupling of the atom with the most spin changed by up to 7% in a cell twice as large (5 centres, in SiC, AlN, Si₃N₄ and HfO₂), by up to 3% with a higher cutoff and finer grids (9 centres), and by under 1% when relaxed further (10). In the first two of those tests, weaker couplings changed by up to 11% and 6%. All of those were at the Γ point. For five more centres in smaller cells of InGaZnO₄, In₂O₃ and ZnO, three of them at a mean-value point, the higher cutoff and finer grids changed none by over 4%. In narrower gaps the spin reaches further, and the errors are larger: for Se⁺ in Si, in PBEsol, 512 sites on a mesh changed the nearest Si's coupling by about 20%, and a weaker one by over a factor of two. Each PAW file was tested on a few small radicals or free ions, against all-electron X2C in PySCF in the same functional, with the coupling's operator by our own code. Each isotope below has VASP's error in a for the worst test with s-like spin, and for the worst with pure p or d spin, whose a comes from polarisation alone, where there was such a test. Those errors are percentages of the all-electron HSE06 value, and a positive one lies on the side away from zero. With p or d spin, much of r²SCAN's and PBEsol's difference from HSE06 in a is this error in the core's treatment, so b and the atoms' spins compare the functionals more fairly. The field gradients weren't tested in that way. Quadrupole couplings of B, Zn, Ga, Ge and In may be somewhat off. Searching 61 defects again, with three times the random moves, found a lower state at 7 of their 183 stable charges (4%).", "definitions": "Couplings are for H = S·A·I, with the state's whole spin S, and include the sign of the isotope's magnetic moment. The isotropic part a is the contact term. The axial part b is half of the dipolar principal value of largest size, so an axial tensor has a + 2b along its axis and a − b across it. At g = 2, 28.0 MHz splits a line by 1 mT. Vzz is the electric field gradient's principal value of largest size, and η is |Vxx − Vyy|/|Vzz|. In the methods other than HSE06, b and Vzz are from the principal values whose axes lie nearest to HSE06's. An atom's spin is the net spin, in electrons, of all the space that is nearer to it than to any other atom, so a vacancy's is shared among its neighbours. The parts by angular momentum are those within its PAW sphere, which misses much of a diffuse orbital and can take in some of a neighbour's. Places are in Å from the defect's middle. They and the axes are in the Cartesian frame of the primitive cell below. A small v is a vacancy.", "notes": ["Spin lies in the d shell of Mn. Except in high-spin d⁵ and octahedral d³, the missing orbital term can change its couplings by up to a factor of three, or even their sign.", "The quadrupole coupling of Al may be somewhat too small, through its PAW file."], "structure_in_HSE06": {"in_words": "One Mn lies on a 4-fold site of Al, with 4 N at 1.80 to 1.81 Å.", "atoms_as_element_x_y_z_spin": ["Mn 0.00 0.00 0.00 2.20", "N -1.49 -0.86 -0.54 -0.07", "N 1.49 -0.86 -0.54 -0.07", "N 0.00 1.71 -0.54 -0.07", "N 0.00 0.00 1.81 -0.05"]}, "spin_on_all_atoms_by_element": {"HSE06": {"Al": 0.07, "Mn": 2.21, "N": -0.28}, "DD-PBE0": {"Al": 0.08, "Mn": 2.17, "N": -0.25}, "r²SCAN": {"Al": 0.09, "Mn": 1.95, "N": -0.04}, "PBEsol": {"Al": 0.1, "Mn": 1.76, "N": 0.13}, "PBEsol on the mesh": {"Al": 0.1, "Mn": 1.76, "N": 0.14}}, "isotopes": {"⁵⁵Mn": {"I": "5/2", "γ/2π_MHz/T": 10.529, "Q_barn": 0.33, "natural_abundance_percent": 100.0, "tests_on_radicals": {"with pure d spin": {"all_electron_a_in_HSE06_MHz": -291, "VASP's_error_percent": {"HSE06": -9, "r²SCAN": 13, "PBEsol": 0}}}}, "²⁷Al": {"I": "5/2", "γ/2π_MHz/T": 11.103, "Q_barn": 0.1466, "natural_abundance_percent": 100.0, "tests_on_radicals": {"with s-like spin": {"all_electron_a_in_HSE06_MHz": 640, "VASP's_error_percent": {"HSE06": -1, "r²SCAN": -5, "PBEsol": 0}}, "with pure p spin": {"all_electron_a_in_HSE06_MHz": -118, "VASP's_error_percent": {"HSE06": 4, "r²SCAN": 11, "PBEsol": -4}}, "VASP's_error_in_b_in_HSE06_percent": 0}}, "¹⁴N": {"I": "1", "γ/2π_MHz/T": 3.078, "Q_barn": 0.02044, "natural_abundance_percent": 99.632, "tests_on_radicals": {"with s-like spin": {"all_electron_a_in_HSE06_MHz": 127, "VASP's_error_percent": {"HSE06": 2, "r²SCAN": 13, "PBEsol": 5}}, "with pure p spin": {"all_electron_a_in_HSE06_MHz": 26.2, "VASP's_error_percent": {"HSE06": 6, "r²SCAN": 67, "PBEsol": 22}}, "VASP's_error_in_b_in_HSE06_percent": 3}}}, "about_the_shells": "No symmetry was imposed on the runs. The approximate point group has those of the crystal's operations that keep the nearby atoms within 0.07 Å (0.2 Å in a flexible network, if its bonds match), and the main spins and their couplings within 15%, in HSE06 or on a mesh if one was run. Spins and tensors are averaged over it, since the supercell and its k-point often have less symmetry than the defect. Where they split like nuclei by more than that, the group found is too low. A shell is the nuclei of one element that lie about as far from the defect's middle and whose principal values match within about 5% of the largest, by symmetry or by chance. Its values are their mean, and its place, neighbours and axis are those of one of them. Only the defect's own atoms, those with the most spin and the most strongly coupled are given, and none that lies nearly as close to the defect's image in the next cell. The values are for one frozen structure, whose spin can be gathered on fewer atoms than ESR finds. A real centre that hops or tunnels between like distortions shows their average, and one on another of the host's sites may differ.", "approximate_point_group": "C3v", "shells": [{"nucleus": "⁵⁵Mn", "count": 1, "role": "the defect's own and the one with the most spin in HSE06", "place_Å": "0.00 0.00 0.00", "neighbours": "4 N at 1.80 to 1.81 Å", "spin_on_each_atom": {"HSE06": 2.205, "DD-PBE0": 2.17, "r²SCAN": 1.952, "PBEsol": 1.765, "PBEsol on the mesh": 1.757}, "spin_in_its_sphere_in_HSE06": {"s": 0.016, "p": -0.015, "d": 2.177}, "isotropic_a_MHz": {"HSE06": -73.5, "DD-PBE0": -76.1, "r²SCAN": -59.4, "PBEsol": -87.2, "PBEsol on the mesh": -86.8}, "core's_part_of_a_in_HSE06_MHz": -272, "axial_b_MHz": {"HSE06": 9.33, "DD-PBE0": 9.39, "r²SCAN": 8.86, "PBEsol": 9.41, "PBEsol on the mesh": 9.65}, "principal_values_in_HSE06_MHz": [-82.8, -82.8, -54.8], "axis_of_b_in_HSE06": "0.00 0.00 1.00", "quadrupole_coupling_eQVzz/h_MHz": {"r²SCAN": 3.32, "PBEsol": 2.47, "PBEsol on the mesh": 1.7}, "η_in_HSE06": 0.0}, {"nucleus": "²⁷Al", "count": 3, "place_Å": "-1.55 -0.89 -2.54", "from_the_nearest_atom_with_the_most_spin_Å": 3.1, "neighbours": "4 N at 1.86 to 2.00 Å", "spin_on_each_atom": {"HSE06": 0.006, "DD-PBE0": 0.006, "r²SCAN": 0.007, "PBEsol": 0.008, "PBEsol on the mesh": 0.008}, "spin_in_its_sphere_in_HSE06": {"s": 0.002, "p": 0.003}, "isotropic_a_MHz": {"HSE06": 7.37, "DD-PBE0": 7.34, "r²SCAN": 7.57, "PBEsol": 7.66, "PBEsol on the mesh": 7.56}, "axial_b_MHz": {"HSE06": 1.15, "DD-PBE0": 1.16, "r²SCAN": 1.21, "PBEsol": 1.3, "PBEsol on the mesh": 1.31}, "principal_values_in_HSE06_MHz": [9.66, 6.34, 6.1], "axis_of_b_in_HSE06": "0.32 0.19 0.93", "quadrupole_coupling_eQVzz/h_MHz": {"HSE06": 11.2, "DD-PBE0": 11.2, "r²SCAN": 10.7, "PBEsol": 10.7, "PBEsol on the mesh": 10.7}, "η_in_HSE06": 0.07}, {"nucleus": "²⁷Al", "count": 6, "place_Å": "1.61 2.71 0.05", "from_the_nearest_atom_with_the_most_spin_Å": 3.15, "neighbours": "4 N at 1.86 to 1.98 Å", "spin_on_each_atom": {"HSE06": 0.006, "DD-PBE0": 0.006, "r²SCAN": 0.007, "PBEsol": 0.008, "PBEsol on the mesh": 0.007}, "spin_in_its_sphere_in_HSE06": {"s": 0.002, "p": 0.003}, "isotropic_a_MHz": {"HSE06": 7.59, "DD-PBE0": 7.51, "r²SCAN": 7.42, "PBEsol": 7.29, "PBEsol on the mesh": 6.65}, "axial_b_MHz": {"HSE06": 0.99, "DD-PBE0": 1.0, "r²SCAN": 1.03, "PBEsol": 1.1, "PBEsol on the mesh": 1.11}, "principal_values_in_HSE06_MHz": [9.57, 6.73, 6.48], "axis_of_b_in_HSE06": "0.65 0.75 0.13", "quadrupole_coupling_eQVzz/h_MHz": {"HSE06": 8.68, "DD-PBE0": 8.69, "r²SCAN": 8.27, "PBEsol": 8.28, "PBEsol on the mesh": 8.27}, "η_in_HSE06": 0.3}, {"nucleus": "¹⁴N", "count": 3, "place_Å": "-1.49 -0.86 -0.54", "from_the_nearest_atom_with_the_most_spin_Å": 1.8, "neighbours": "1 Mn at 1.80 Å and 3 Al at 1.98 to 2.00 Å", "spin_on_each_atom": {"HSE06": -0.066, "DD-PBE0": -0.058, "r²SCAN": -0.011, "PBEsol": 0.022, "PBEsol on the mesh": 0.023}, "spin_in_its_sphere_in_HSE06": {"s": -0.004, "p": -0.056}, "isotropic_a_MHz": {"HSE06": -3.3, "DD-PBE0": -3.15, "r²SCAN": -1.58, "PBEsol": -1.73, "PBEsol on the mesh": -1.77}, "core's_part_of_a_in_HSE06_MHz": 1.94, "axial_b_MHz": {"HSE06": -2.74, "DD-PBE0": -2.63, "r²SCAN": -1.91, "PBEsol": -1.5, "PBEsol on the mesh": -1.52}, "principal_values_in_HSE06_MHz": [-8.79, -1.04, -0.08], "axis_of_b_in_HSE06": "0.82 0.47 0.32", "quadrupole_coupling_eQVzz/h_MHz": {"HSE06": 1.98, "DD-PBE0": 1.96, "r²SCAN": 1.73, "PBEsol": 1.38, "PBEsol on the mesh": 1.37}, "η_in_HSE06": 0.15}, {"nucleus": "¹⁴N", "count": 1, "place_Å": "0.00 0.00 1.81", "from_the_nearest_atom_with_the_most_spin_Å": 1.81, "neighbours": "1 Mn at 1.81 Å and 3 Al at 1.97 to 1.98 Å", "spin_on_each_atom": {"HSE06": -0.05, "DD-PBE0": -0.043, "r²SCAN": 0.005, "PBEsol": 0.037, "PBEsol on the mesh": 0.037}, "spin_in_its_sphere_in_HSE06": {"s": -0.003, "p": -0.046}, "isotropic_a_MHz": {"HSE06": -3.19, "DD-PBE0": -3.04, "r²SCAN": -1.2, "PBEsol": -1.64, "PBEsol on the mesh": -1.66}, "core's_part_of_a_in_HSE06_MHz": 1.52, "axial_b_MHz": {"HSE06": -2.67, "DD-PBE0": -2.57, "r²SCAN": -1.88, "PBEsol": -1.6, "PBEsol on the mesh": -1.61}, "principal_values_in_HSE06_MHz": [-8.54, -0.52, -0.52], "axis_of_b_in_HSE06": "0.00 0.00 1.00", "quadrupole_coupling_eQVzz/h_MHz": {"HSE06": 2.07, "DD-PBE0": 2.05, "r²SCAN": 1.82, "PBEsol": 1.48, "PBEsol on the mesh": 1.49}, "η_in_HSE06": 0.0}, {"nucleus": "²⁷Al", "count": 3, "place_Å": "1.60 -0.92 2.51", "from_the_nearest_atom_with_the_most_spin_Å": 3.12, "neighbours": "4 N at 1.87 to 1.97 Å", "spin_on_each_atom": {"HSE06": 0.006, "DD-PBE0": 0.006, "r²SCAN": 0.007, "PBEsol": 0.008, "PBEsol on the mesh": 0.008}, "spin_in_its_sphere_in_HSE06": {"s": 0.001, "p": 0.003, "d": 0.001}, "isotropic_a_MHz": {"HSE06": 5.6, "DD-PBE0": 5.49, "r²SCAN": 5.22, "PBEsol": 4.54, "PBEsol on the mesh": 4.7}, "axial_b_MHz": {"HSE06": 1.05, "DD-PBE0": 1.06, "r²SCAN": 1.09, "PBEsol": 1.18, "PBEsol on the mesh": 1.16}, "principal_values_in_HSE06_MHz": [7.71, 4.67, 4.43], "axis_of_b_in_HSE06": "0.67 -0.39 0.63", "quadrupole_coupling_eQVzz/h_MHz": {"HSE06": 8.33, "DD-PBE0": 8.34, "r²SCAN": 7.95, "PBEsol": 8.01, "PBEsol on the mesh": 8.01}, "η_in_HSE06": 0.28}, {"nucleus": "²⁷Al", "count": 1, "place_Å": "0.00 0.00 5.02", "from_the_nearest_atom_with_the_most_spin_Å": 5.02, "neighbours": "4 N at 1.89 Å", "spin_on_each_atom": {"HSE06": 0.0, "DD-PBE0": 0.0, "r²SCAN": 0.0, "PBEsol": 0.0, "PBEsol on the mesh": 0.0}, "isotropic_a_MHz": {"HSE06": -0.64, "DD-PBE0": -0.62, "r²SCAN": -0.47, "PBEsol": -0.48, "PBEsol on the mesh": -0.51}, "axial_b_MHz": {"HSE06": 0.15, "DD-PBE0": 0.15, "r²SCAN": 0.15, "PBEsol": 0.15, "PBEsol on the mesh": 0.15}, "principal_values_in_HSE06_MHz": [-0.78, -0.78, -0.34], "axis_of_b_in_HSE06": "0.00 0.00 1.00", "quadrupole_coupling_eQVzz/h_MHz": {"HSE06": -0.16, "DD-PBE0": -0.16, "r²SCAN": -0.1, "PBEsol": -0.08, "PBEsol on the mesh": -0.12}}, {"nucleus": "¹⁴N", "count": 6, "place_Å": "1.56 2.69 1.92", "from_the_nearest_atom_with_the_most_spin_Å": 3.66, "neighbours": "4 Al at 1.87 to 1.90 Å", "spin_on_each_atom": {"HSE06": 0.003, "DD-PBE0": 0.003, "r²SCAN": 0.003, "PBEsol": 0.005, "PBEsol on the mesh": 0.005}, "spin_in_its_sphere_in_HSE06": {"p": 0.002}, "isotropic_a_MHz": {"HSE06": 0.4, "DD-PBE0": 0.4, "r²SCAN": 0.45, "PBEsol": 0.46, "PBEsol on the mesh": 0.45}, "core's_part_of_a_in_HSE06_MHz": -0.06, "axial_b_MHz": {"HSE06": 0.14, "DD-PBE0": 0.15, "r²SCAN": 0.15, "PBEsol": 0.18, "PBEsol on the mesh": 0.19}, "principal_values_in_HSE06_MHz": [0.69, 0.28, 0.22], "axis_of_b_in_HSE06": "0.49 0.69 0.53", "quadrupole_coupling_eQVzz/h_MHz": {"HSE06": 0.08, "DD-PBE0": 0.08, "r²SCAN": 0.08, "PBEsol": 0.09, "PBEsol on the mesh": 0.09}}], "agreement_between_methods": {"about": "Each is against HSE06. The overlap is 1 − Σ|s − s′|/Σ(|s| + |s′|) over all atoms, and is 1 where their spins are the same. The counts and the mean are over the shells above that have a principal value of 5 MHz or more in HSE06, and the mean is of the changes' sizes, in the principal value whose axis lies nearest to that of HSE06's largest. DD-PBE0 has nearly HSE06's share of exact exchange in this host, so their agreement is little test.", "DD-PBE0": {"overlap_of_the_atoms'_spins": 0.99, "shells_with_the_same_sign_of_a": "6 of 6", "same_strongest_shell": true, "mean_change_in_the_largest_principal_value_percent": 2}, "r²SCAN": {"overlap_of_the_atoms'_spins": 0.89, "shells_with_the_same_sign_of_a": "6 of 6", "same_strongest_shell": true, "mean_change_in_the_largest_principal_value_percent": 18}, "PBEsol": {"overlap_of_the_atoms'_spins": 0.81, "shells_with_the_same_sign_of_a": "6 of 6", "same_strongest_shell": true, "mean_change_in_the_largest_principal_value_percent": 21}}, "host_crystal": {"space_group": "P6_3mc", "primitive_cell_Å": ["3.1071 0.0000 0.0000", "-1.5536 2.6908 0.0000", "0.0000 0.0000 4.9789"], "supercell_matrix": [[-4, 0, 0], [1, -2, 2], [2, 5, 0]], "nearest_image_Å": 12.4}, "run_times": ["a rough start in PBEsol or PBEsol+U, an HSE06 relaxation, and the couplings in HSE06 and then in the three other methods, and in PBEsol on a mesh, in VASP (160 atoms): 7,047 s on 16 vCPUs (AMD EPYC)."]}